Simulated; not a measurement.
{"formula": "NaHF2", "space_group": "Pnnm", "property": "Bader charges", "method": {"name": "r²SCAN, with Bader's analysis of the density", "program": "our DFT code", "known_error": "In our tests on over 100 crystals, our DFT code's and VASP's mean charges of an element differed by 0.01 e in the median, and by about 0.3 e at most, in perchlorates, where our DFT code's match a calculation with all the electrons."}, "notes": ["A Bader charge is not an oxidation state: in a salt it's usually smaller, and in an alloy it also counts how the atoms share the space.", "Our own script averages the atoms' charges, and gives any maximum of the density on a bond between two like atoms of a non-metal or metalloid to those atoms.", "The remaining notes are on the crystal's structure and ground state.", "The gap of a halide in r²SCAN is typically 25 to 35% too narrow, by our tests."], "structure": {"cell": {"a": 4.689, "b": 5.495, "c": 3.378}, "sites": [["Na", "2a", 0, 0, 0], ["H", "2c", 0, 0.5, 0], ["F", "4g", 0.1989, 0.3819, 0]], "relaxed_in": "r²SCAN", "starting_structure": "a calculated one from the Materials Cloud three-dimensional crystals database, as copied in the data set Massive Atomic Diversity"}, "values": {"mean_charges_e": {"Na": 0.91, "H": 0.73, "F": -0.82}, "mean_basin_volumes_Å3": {"Na": 8.1, "H": 0.9, "F": 17.3}}, "ground_state": {"method": "r²SCAN", "program": "our DFT code", "energy_above_hull_meV_per_atom": 0, "magnetic_order": "none"}, "run_times": {"this_property": ["Our DFT code, r²SCAN single point with Bader charges (8 atoms, 420 k-points): 8 s on 4 vCPUs (AMD EPYC)."]}}